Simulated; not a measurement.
{"material": "amorphous Si₅₀K₃₀Zn₂₀ oxide", "nominal_atomic_percent": {"K": 12.77, "O": 57.45, "Si": 21.28, "Zn": 8.51}, "how_its_cells_were_made": "The learned potential PET-MAD-S 1.6 cooled 6 melts of about 100 atoms (starting temperature 3600 to 4300 K) at 79 to 94 K/ps, with its pressure corrected to DFT's, to 45% of their starting temperature, and then to 300 K in a few ps. VASP, in r²SCAN+rVV10 without spin, then relaxed each glass's atoms and volume at 0 K. Springs kept the hot anions from pairing. So fast a quench leaves more disorder than a real glass has, and the composition may really crystallise or unmix.", "cell": "Number 1 of 6. One cell's values scatter about the glass's.", "atoms_in_the_cell": {"K": 12, "O": 56, "Si": 21, "Zn": 8}, "structure": {"method": "A learned potential's quench, last relaxed in r²SCAN+rVV10 by our DFT code.", "cubic_cell_side_angstrom": 11.702, "positions_angstrom": {"K": [[10.4, 8.74, 1.98], [3.49, 9.22, 5.25], [8.97, 7.52, 7.24], [9.95, 3.47, 9.06], [6.06, 5.63, 3.67], [3.56, 9.81, 9.47], [11.36, 6.3, 5.03], [4.94, 6.66, 7.82], [2.22, 11.04, 1.89], [6.12, 4.13, 0.28], [9.54, 4.66, 1.69], [1.41, 1.89, 9.35]], "O": [[9.62, 0.6, 8.89], [9.51, 0.82, 0.05], [2.61, 0.01, 8.11], [4.64, 11.07, 0.53], [4.17, 6.72, 5.34], [10.44, 2.25, 2.06], [8.14, 0.96, 2.35], [6.95, 8.06, 3.23], [11.05, 3.72, 11.31], [1.45, 4.36, 2.54], [3.17, 4.67, 8.02], [8.25, 10.09, 3.91], [0.09, 0.43, 7.51], [5.74, 6.6, 1.13], [4.27, 1.3, 5.49], [5.01, 9.21, 7.35], [6.12, 9.64, 10.29], [5.7, 1.59, 1.79], [2.09, 6.64, 3.6], [9.25, 7.63, 4.6], [8.75, 6.95, 0.36], [7.1, 8.71, 5.81], [3.69, 8.14, 0.03], [6.55, 0.39, 11.29], [2.35, 2.19, 3.89], [10.46, 8.5, 10.85], [1.74, 1.55, 0.57], [5.05, 11.03, 3.79], [4.23, 1.9, 11.31], [1.86, 0.28, 5.54], [9.54, 0.19, 6.13], [10.42, 9.94, 7.78], [1.89, 5.27, 5.77], [7.3, 3.54, 2.59], [3.25, 5.91, 1.3], [9.99, 6.16, 9.67], [4.58, 5.85, 10.64], [1.42, 6.36, 10.17], [0.78, 9.17, 9.27], [3.64, 4.51, 3.97], [6.24, 11.29, 6.11], [2.18, 2.75, 6.49], [0.49, 4.42, 7.84], [10.34, 11.35, 2.51], [0.68, 6.52, 1.23], [11.16, 11.03, 10.53], [6.92, 9.74, 1.09], [6.54, 1.52, 4.28], [8.12, 8.0, 9.69], [8.55, 10.47, 10.4], [7.49, 9.96, 8.01], [1.16, 9.82, 6.76], [0.99, 9.4, 0.2], [11.57, 7.54, 7.37], [2.35, 3.79, 11.07], [3.56, 3.12, 1.72]], "Si": [[5.24, 0.93, 0.42], [6.35, 9.8, 6.8], [0.0, 9.52, 10.67], [1.51, 11.43, 7.05], [6.12, 10.51, 11.65], [4.37, 6.71, 0.31], [7.57, 9.51, 9.54], [1.87, 5.92, 2.13], [0.12, 9.06, 7.77], [3.03, 5.85, 4.75], [2.7, 1.66, 5.41], [9.66, 11.63, 10.41], [9.66, 0.9, 1.74], [1.93, 4.28, 7.09], [7.98, 8.55, 4.41], [2.91, 2.63, 0.3], [2.75, 3.49, 3.06], [9.35, 7.31, 10.61], [10.26, 11.57, 7.5], [6.96, 2.01, 2.78], [5.52, 0.41, 4.9]], "Zn": [[3.01, 5.16, 9.84], [0.1, 6.16, 8.74], [7.23, 7.74, 1.29], [1.83, 7.7, 11.55], [0.54, 5.09, 11.3], [0.08, 2.47, 0.77], [6.49, 10.14, 2.95], [9.54, 11.42, 4.31]]}}, "density": {"method": "The volume that VASP's r²SCAN+rVV10 gave after the learned potential's quench.", "known_error": "It was 4% from the measured density (root mean square) in 45 oxide glasses and dense films.", "g_per_cm3": 2.57}, "thermal_conductivity": {"method": "Calculated by the harmonic theory of Allen and Feldman, in r²SCAN+rVV10 without spin, by our plane-wave PAW DFT code. That relaxed the cell's atoms again at its volume, to 0.003 eV/Å, and found its force constants by perturbation theory, at 500 eV and Γ. They were interpolated to 4×4×4 wavevectors, with the long-ranged forces of the Born charges. A mode's diffusivity sums its couplings to the others by the heat flux, and we gave that sum's delta function a Gaussian's standard deviation of 1.2 meV, which is four spacings of the lower half of the modes. The modes have Bose–Einstein statistics, and the structure is frozen at every temperature. Anharmonicity, the long free paths of sound waves, any electrons' heat and a film's interfaces are left out.", "known_error": "It usually reads low, and it failed its check on films. For about 55 bulk oxide glasses at room temperature, it gave a median 0.8 of the measured value, and 0.65 to 1.1 for eight in ten. About a quarter of those were measured as diffusivities, which we multiplied by our own heat capacities. For 19 oxide and nitride films the median was 0.8 too, but that range was 0.5 to 1.6, and it predicted the changes between one laboratory's films no better than assuming none. In–Zn and In–Ga–Zn oxides read 0.45 to 0.75, and no oxide of Hf or Zr could be checked. Other temperatures are nearly unchecked, and the cold values can be much lower still, as Si₃N₄'s was at 100 K.", "at_300_k_w_per_m_k": 0.517, "along_x_y_and_z_at_300_k_w_per_m_k": [0.467, 0.424, 0.66], "by_temperature_w_per_m_k": {"100 K": 0.325, "150 K": 0.404, "200 K": 0.455, "250 K": 0.49, "300 K": 0.517, "400 K": 0.555, "500 K": 0.579, "600 K": 0.595}}, "dielectric_response": {"method": "Perturbation theory in r²SCAN+rVV10 by our DFT code, on a shifted 2×2×2 mesh, with the ions' part from the harmonic modes at Γ. One soft mode can dominate that part in a cell.", "known_error": "These weren't themselves checked against measurements. In 356 oxide cells both constants were a median 2% above those of a method in VASP, whose static constant erred by about 25% against measured oxides. That one was 1.6 to 1.8 times too high for five of nine films with much La or Zr, and only 0.4 to 0.6 of the four highest measured constants, those of Nb₂O₅, SrTa₂O₆, LaLuO₃ and a bismuth borate.", "electronic_dielectric_constant": 2.27, "static_dielectric_constant": 5.81, "mean_born_charges_e": {"K": 1.16, "O": -1.62, "Si": 2.97, "Zn": 1.82}}, "run_times": ["r²SCAN+rVV10 relaxation, perturbation theory with a field and Allen–Feldman sums in our DFT code (97 atoms): 537 s on 16 vCPUs (AMD EPYC)."]}